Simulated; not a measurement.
{"material": "amorphous Si₇₈Al₂₂ oxide", "family": "silicate glasses and oxynitrides", "design": {"base": "Si", "second": "Al", "second_percent": 22, "third": null, "third_percent": 0, "fourth": null, "fourth_percent": 0, "nitrogen": 0}, "nominal_atomic_percent": {"Al": 7.61, "O": 65.4, "Si": 26.99}, "method": "One cell of this glass, which learned potentials quenched from the melt and DFT then relaxed. One cell's values scatter about the glass's. Springs kept the hot anions from pairing. So fast a quench leaves more disorder than a real glass has, and the composition may really crystallise or unmix. VASP then calculated the cells in r²SCAN+rVV10 at one k-point, without spin. A cell counts as relaxed if no force is over 0.15 eV/Å. A learned potential proposes how the ions follow a strain or a field, and directions in which it slides are pinned. That can leave one cell's modulus a fifth too high. The moduli are Voigt's averages, an upper bound. Neighbours are counted within 1.32 times the cation's usual distance to its three nearest anions, and their means are over the cations. The mean bond length averages each kind of bond's median. The formation energy is from the elements' crystals and molecules, whose runs had their own cutoff and k-meshes, with no correction. The electrons' responses are plain r²SCAN's. The spectrum is of independent electrons on a finer mesh, with the empty bands raised by HSE06's shift. Tauc's line is fitted where α is 30,000 to 200,000 per cm, and no gap is given where it ends well below the cells' lowest transitions. The index is at 633 nm, from ε∞ in a finite field, with that spectrum's dispersion.", "check_against_measurements": {"summary": "Against measurements on dense films and bulk glasses of oxides and oxynitrides, this method's mean error, and its root-mean-square error in a change, were: density 1% low and 5% (45 cases); Young's modulus 18% low and 21% (29 cases); index 1% high and 3% (34 cases); dielectric constant κ 3% low and 37% (76 cases); Tauc gap 13% low and 23% (31 cases, and 1 with no value). Over amorphous materials of all sorts, they were 1% high and 2% for 50 bond lengths, and 1% high and 13% for 53 coordination numbers. No formation energy or thermal conductivity was compared.", "properties": {"density": {"bar": "met", "least_change_taken_as_resolved": "12%"}, "Young's modulus": {"bar": "missed, with an error in a change of 21% (23% among films), against a bar of 11% and 64% for predicting no change", "least_change_taken_as_resolved": "26%"}, "refractive index": {"bar": "missed, with an error in a change of 4.1% among films, against a bar of 3.5% and 19% for predicting no change", "least_change_taken_as_resolved": "7%"}, "dielectric constant κ": {"bar": "missed, with an error in a change of 37% (45% among films), against a bar of 15% and 90% for predicting no change", "least_change_taken_as_resolved": "57%"}, "Tauc gap": {"bar": "missed, with an error in a change of 23%, against a bar of 9% and 39% for predicting no change", "least_change_taken_as_resolved": "26%"}, "mean bond length": {"bar": "missed, with an error in a change of 2.7% among films, against a bar of 2% and 22% for predicting no change", "least_change_taken_as_resolved": "4%"}, "mean coordination number": {"bar": "missed, with an error in a change of 13% (15% among films), against a bar of 10% and 69% for predicting no change", "least_change_taken_as_resolved": "17%"}}}, "atoms_in_the_cell": {"Al": 8, "O": 68, "Si": 28}, "density_g_per_cm3": 2.338, "youngs_modulus_gpa": 78.488, "mean_coordination": 4.028, "mean_bond_length_angstrom": 1.651, "formation_energy_ev_per_atom": -3.019, "static_dielectric_constant": 4.405, "refractive_index": 1.493, "tauc_gap_ev": 7.124, "bulk_modulus_gpa": 49.201, "shear_modulus_gpa": 31.799, "electronic_dielectric_constant": 2.205, "hse06_gap_between_levels_at_gamma_ev": 6.454, "failures": [], "structure_from_the_learned_potential": {"cubic_cell_side_angstrom": 11.425, "positions_angstrom": {"Al": [[9.188, 2.959, 2.912], [9.107, 10.846, 6.547], [6.453, 11.141, 5.833], [5.465, 5.149, 2.824], [4.813, 7.561, 3.849], [2.176, 1.672, 3.725], [7.657, 8.219, 5.461], [5.249, 4.157, 10.994]], "O": [[8.877, 2.917, 4.603], [2.265, 10.368, 11.24], [6.127, 6.846, 2.75], [0.442, 8.973, 1.007], [5.295, 2.269, 5.904], [7.807, 0.827, 6.075], [10.902, 6.835, 2.123], [3.674, 4.343, 5.973], [2.964, 0.114, 3.41], [3.523, 2.797, 3.891], [3.126, 0.91, 6.282], [1.582, 5.461, 7.17], [10.114, 1.267, 6.265], [3.741, 3.483, 10.558], [5.268, 11.327, 7.269], [1.784, 5.658, 4.56], [5.864, 7.568, 5.384], [3.519, 6.945, 6.089], [8.474, 7.281, 6.604], [6.555, 2.967, 11.091], [5.511, 5.75, 10.37], [0.236, 3.414, 0.166], [11.231, 11.226, 3.303], [10.074, 5.439, 0.018], [2.638, 1.1, 9.872], [11.406, 0.08, 0.655], [2.2, 3.253, 8.45], [1.011, 1.931, 5.066], [9.754, 1.585, 2.098], [9.239, 10.464, 1.7], [0.222, 8.724, 3.717], [1.152, 2.265, 2.406], [1.3, 10.446, 5.386], [4.979, 8.719, 7.569], [8.529, 3.109, 7.255], [0.861, 0.684, 7.399], [5.332, 11.088, 4.598], [7.646, 8.453, 1.207], [4.491, 0.527, 0.138], [11.402, 9.889, 9.966], [3.94, 9.003, 3.828], [8.896, 9.607, 10.62], [3.929, 6.039, 3.218], [9.449, 10.607, 8.216], [9.562, 3.474, 9.745], [7.535, 7.071, 9.079], [10.12, 10.047, 5.413], [7.815, 3.54, 2.069], [4.313, 10.384, 9.574], [0.022, 3.293, 7.173], [6.174, 1.488, 1.879], [7.55, 9.833, 6.136], [1.964, 7.337, 2.408], [5.102, 10.47, 2.134], [7.154, 4.485, 8.856], [8.475, 6.091, 2.075], [1.693, 4.789, 2.023], [8.104, 8.14, 3.811], [0.346, 4.828, 9.407], [9.94, 8.068, 8.739], [4.481, 2.114, 8.399], [10.508, 4.228, 2.347], [5.728, 4.262, 4.261], [5.473, 6.171, 7.726], [2.786, 10.143, 7.502], [9.449, 5.495, 8.156], [5.386, 4.152, 1.419], [6.959, 10.879, 0.361]], "Si": [[8.879, 7.025, 8.121], [0.66, 10.205, 11.399], [0.225, 1.851, 6.439], [1.962, 11.222, 6.618], [6.603, 2.921, 1.261], [4.241, 10.577, 3.52], [10.755, 4.263, 10.531], [1.007, 4.239, 8.062], [3.401, 11.295, 10.592], [8.685, 4.106, 8.507], [6.403, 5.914, 9.058], [2.625, 5.564, 5.952], [4.31, 10.094, 8.013], [2.283, 5.897, 3.035], [4.551, 3.401, 4.94], [9.953, 5.677, 1.608], [4.954, 7.322, 6.758], [7.665, 7.45, 2.457], [11.4, 10.126, 4.479], [8.199, 9.868, 0.61], [10.412, 0.156, 1.946], [4.484, 1.402, 6.979], [0.63, 3.576, 1.736], [3.251, 2.527, 9.404], [9.913, 9.584, 9.353], [8.759, 2.173, 5.988], [5.704, 0.125, 1.124], [0.518, 8.048, 2.302]]}}, "structure_relaxed_by_dft": {"cubic_cell_side_angstrom": 11.407, "positions_angstrom": {"Al": [[9.181, 2.963, 2.899], [9.098, 10.839, 6.525], [6.439, 11.125, 5.832], [5.463, 5.147, 2.821], [4.803, 7.549, 3.846], [2.175, 1.671, 3.72], [7.652, 8.213, 5.449], [5.222, 4.153, 10.985]], "O": [[8.876, 2.925, 4.59], [2.267, 10.345, 11.24], [6.112, 6.845, 2.74], [0.425, 8.952, 0.992], [5.298, 2.275, 5.907], [7.79, 0.83, 6.049], [10.888, 6.816, 2.112], [3.664, 4.336, 5.964], [2.947, 0.113, 3.408], [3.529, 2.787, 3.884], [3.123, 0.92, 6.296], [1.572, 5.457, 7.157], [10.095, 1.251, 6.244], [3.708, 3.483, 10.561], [5.266, 11.315, 7.271], [1.773, 5.653, 4.544], [5.861, 7.568, 5.37], [3.514, 6.939, 6.07], [8.473, 7.274, 6.586], [6.526, 2.958, 11.068], [5.498, 5.74, 10.353], [0.233, 3.397, 0.162], [11.223, 11.206, 3.298], [10.044, 5.419, 0.011], [2.628, 1.091, 9.857], [11.384, 0.077, 0.647], [2.189, 3.239, 8.426], [1.02, 1.926, 5.063], [9.745, 1.588, 2.093], [9.22, 10.449, 1.709], [0.231, 8.701, 3.708], [1.151, 2.252, 2.404], [1.302, 10.425, 5.383], [4.982, 8.704, 7.563], [8.517, 3.095, 7.242], [0.851, 0.676, 7.397], [5.298, 11.058, 4.618], [7.631, 8.442, 1.189], [4.477, 0.536, 0.159], [11.402, 9.878, 9.933], [3.914, 8.981, 3.824], [8.899, 9.61, 10.602], [3.928, 6.026, 3.22], [9.441, 10.599, 8.194], [9.543, 3.447, 9.726], [7.52, 7.061, 9.058], [10.102, 10.019, 5.4], [7.811, 3.544, 2.051], [4.312, 10.368, 9.574], [0.007, 3.286, 7.16], [6.169, 1.491, 1.893], [7.541, 9.822, 6.128], [1.97, 7.323, 2.382], [5.106, 10.451, 2.15], [7.137, 4.471, 8.836], [8.457, 6.085, 2.069], [1.695, 4.776, 2.012], [8.092, 8.14, 3.796], [0.343, 4.82, 9.393], [9.929, 8.056, 8.728], [4.48, 2.12, 8.406], [10.494, 4.22, 2.34], [5.73, 4.265, 4.259], [5.46, 6.152, 7.704], [2.792, 10.13, 7.498], [9.434, 5.482, 8.149], [5.373, 4.146, 1.421], [6.947, 10.871, 0.361]], "Si": [[8.867, 7.014, 8.107], [0.66, 10.186, 11.374], [0.223, 1.843, 6.43], [1.962, 11.205, 6.614], [6.592, 2.918, 1.256], [4.219, 10.554, 3.523], [10.733, 4.243, 10.51], [0.998, 4.232, 8.045], [3.397, 11.279, 10.59], [8.668, 4.09, 8.493], [6.387, 5.901, 9.039], [2.614, 5.56, 5.938], [4.317, 10.08, 8.012], [2.284, 5.886, 3.022], [4.552, 3.4, 4.936], [9.933, 5.664, 1.601], [4.949, 7.311, 6.741], [7.648, 7.446, 2.444], [11.389, 10.101, 4.471], [8.189, 9.861, 0.605], [10.4, 0.155, 1.945], [4.485, 1.411, 6.984], [0.633, 3.561, 1.729], [3.235, 2.527, 9.397], [9.908, 9.576, 9.331], [8.745, 2.171, 5.969], [5.696, 0.128, 1.136], [0.522, 8.03, 2.288]]}}, "run_times": ["melt and quench on the learned potential PET-MAD-S 1.6, 2 runs (101 to 104 atoms): 3,274 to 3,720 s each on 4 vCPUs (Intel Xeon).", "r²SCAN+rVV10 relaxation in VASP, 6 runs (101 to 104 atoms): 225 to 570 s each on 16 vCPUs (AMD EPYC, Intel Xeon).", "r²SCAN response to a field in VASP, 4 runs (101 to 104 atoms): 794 to 2,216 s each on 16 vCPUs (AMD EPYC, Intel Xeon).", "r²SCAN response to a field in VASP (again, by damped steps, as the Born charges had missed their sum rule), 3 runs (101 to 104 atoms): 963 to 2,648 s each on 16 vCPUs (AMD EPYC, Intel Xeon).", "r²SCAN+rVV10 force constants in VASP, 4 runs (101 to 104 atoms): 463 to 755 s each on 16 vCPUs (AMD EPYC, Intel Xeon).", "r²SCAN+rVV10 elastic constants in VASP, 6 runs (101 to 104 atoms): 578 to 1,223 s each on 16 vCPUs (AMD EPYC, Intel Xeon).", "HSE06 levels in VASP, 4 runs (101 to 104 atoms): 112 to 204 s each on 16 vCPUs (AMD EPYC, Intel Xeon).", "r²SCAN optical spectrum in VASP, 4 runs (101 to 104 atoms): 370 to 792 s each on 16 vCPUs (AMD EPYC, Intel Xeon).", "melt and quench on the learned potential PET-MAD-S 1.6 (with VASP's single points, to correct its pressure), 4 runs (101 to 104 atoms): 5,660 to 9,640 s each on 4 vCPUs (AMD EPYC)."]}